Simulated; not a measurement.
{"formula": "Y2PtAuGa4", "space_group": "Amm2", "property": "orbital make-up of the electronic states", "method": {"name": "r²SCAN, with Löwdin's projections of the states", "program": "our DFT code", "known_error": "In our tests on 61 crystals, our DFT code and VASP agreed within 0.05 eV on a centre and 1 point on a share nine times in ten, but another choice of orbitals often changes a share by 10 to 60% of itself, and typically moves a centre by 0.1 eV, or by 0.3 for an early metal's d and 0.7 for a metal's p."}, "notes": ["Our DFT code projects the states on free atoms' orbitals, made orthogonal by Löwdin's method, and our own script averages over energy, so counts and shares are approximate.", "A shell's centre is the mean energy of the middle 80% of its filled states, over all its element's atoms, and its marks are the means around their 10% and 90% points. Its count includes its share of the bonds, so a formally empty shell has one too.", "Energies are from the Fermi level, and states are counted down to −12 eV, or −17 for Y 4d, Ga 4s and Ga 4p. A shell may have gaps between its marks, so its centre is a mean and needn't be a level. Weight in a distant band can pull a mark far out, and the centre too.", "Densities of states are of both spins, and are converged to about 5%, except beside narrow peaks and in dips. Those at the Fermi level are averaged over about 0.1 eV, so beside a steep edge they take in its tail.", "The rest of the states lies in shells that aren't named, such as most elements' outer s, or in no orbital, as between the atoms. Most metals' empty p shells aren't projected on, so their neighbours' counts and shares take in part of that weight.", "The d shell of Y is wide enough to take in part of the neighbours' states, so its weight in the filled states and at the Fermi level can be too high.", "These states are calculated without spin–orbit coupling, which would split Au 5d and Pt 5d."], "values": {"filled_shells": {"Y 4d": {"electrons_per_atom": 2.1, "centre_eV": -2.84, "lower_mark_eV": -7.4, "upper_mark_eV": -0.5}, "Pt 5d": {"electrons_per_atom": 8.9, "centre_eV": -3.8, "lower_mark_eV": -5.2, "upper_mark_eV": -2.2}, "Au 5d": {"electrons_per_atom": 9.4, "centre_eV": -5.66, "lower_mark_eV": -6.8, "upper_mark_eV": -4.2}, "Ga 4s": {"electrons_per_atom": 1.1, "centre_eV": -7.05, "lower_mark_eV": -9.6, "upper_mark_eV": -2.4}, "Ga 4p": {"electrons_per_atom": 2.3, "centre_eV": -3.41, "lower_mark_eV": -7.7, "upper_mark_eV": -0.8}}, "states_at_the_fermi_level_per_eV_per_atom": 0.23, "mean_states_per_eV_per_atom_in_ranges_from_the_fermi_level": {"−1.5 to 0 eV": 0.42, "−0.3 to 0 eV": 0.24, "0 to 0.3 eV": 0.2, "0 to 1.5 eV": 0.34}, "shares_at_the_fermi_level_percent": {"Y 4d": 47, "Ga 4p": 33, "Pt 5d": 7, "Ga 4s": 4, "Au 5d": 3, "the rest": 6}, "states_at_the_fermi_level_per_eV_per_atom_of_its_element": {"Y 4d": 0.43, "Pt 5d": 0.13, "Au 5d": 0.063, "Ga 4s": 0.018, "Ga 4p": 0.15}}, "structure": {"cell": {"a": 6.606, "b": 4.422, "c": 10.179}, "sites": [["Y", "2a", 0, 0, 0], ["Y", "2b", 0.5, 0, 0.1761], ["Pt", "2a", 0, 0, 0.2894], ["Au", "2b", 0.5, 0, 0.8848], ["Ga", "4c", 0.1941, 0, 0.7125], ["Ga", "4c", 0.2984, 0, 0.4615]], "relaxed_in": "r²SCAN", "starting_structure": "a calculated one from the Open Quantum Materials Database"}, "ground_state": {"method": "r²SCAN", "program": "our DFT code", "energy_above_hull_meV_per_atom": 0, "magnetic_order": "none"}, "notes_on_the_results": {"notes": ["Within 1.5 eV of the Fermi level the density of states, per eV and atom and averaged over about 0.1 eV, is highest (0.58) at −1.05 eV. It stays above half of that from −2.18 to −0.38 eV, which reaches beyond those 1.5 eV. Within 1.5 eV of the Fermi level it is lowest (0.17) at +0.25 eV."]}, "run_times": {"this_property": ["Our DFT code, r²SCAN single point with density of states (8 atoms, 486 k-points, 2,560-point k-mesh for the density of states): 48 s on 16 vCPUs (AMD EPYC)."]}}